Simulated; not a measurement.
{"formula": "Sm3DyO6", "space_group": "R-3", "property": "band gap", "method": {"name": "HSE06, without phonons or spin–orbit coupling", "program": "our DFT code", "known_error": "In our tests on crystals other than halides to which it gave 4 to 6 eV, HSE06 missed 14 measured band gaps by 0.4 eV on average, nearly always too narrow, and 28 edges of absorption by as much, either way."}, "notes": ["Real 4f levels can lie within the gap, and absorb light below it.", "The remaining notes are on the crystal's structure and ground state.", "Sm and Dy are calculated as trivalent, with their 4f electrons held in the core, so those moments and levels are left out. Their PAW files are pslibrary's, regenerated with an added f projector that was set by agreement with VASP.", "Sm's empty 4f level may really lie below the conduction band, and narrow the gap."], "structure": {"cell": {"a": 9.821, "c": 11.481}, "sites": [["Sm", "18f", 0.0388, 0.2659, 0.2092], ["Dy", "3a", 0, 0, 0], ["Dy", "3b", 0, 0, 0.5], ["O", "18f", 0.0279, 0.1862, 0.8732], ["O", "18f", 0.0271, 0.2157, 0.4043]], "relaxed_in": "r²SCAN", "starting_structure": "a calculated one from the Alexandria database"}, "values": {"band_gap_eV": 5.48, "gap_type": "direct", "valence_top_at": "Γ", "conduction_bottom_at": "Γ", "least_direct_gap_eV": 5.48}, "ground_state": {"method": "r²SCAN", "program": "our DFT code", "energy_above_hull_meV_per_atom": 6, "band_gap_eV": 4.5, "magnetic_order_without_4f_moments": "none"}, "run_times": {"this_property": ["Our DFT code, HSE06 single point with band energies (20 atoms, 3×3×3 k-mesh, bands at 3 k-points): 2.8 min on 16 vCPUs (Intel Xeon)."]}}